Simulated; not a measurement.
{"film": "amorphous GeSe₂", "guest": "Ge", "method": "Plane-wave PAW DFT in our DFT code, at Γ, in fixed periodic cells with one added atom of the guest. Many starts were proposed by a learned potential, and r²SCAN found every structure here, with a cutoff of 330 eV, coarse grids and a held total spin. Energies are single points at those structures, with a free spin and the program's search for lower electronic states, in r²SCAN, r²SCAN+rVV10 and PBEsol at 570 eV, and in HSE06 and DD-PBE0 at 510 eV. (The cutoffs are smooth, and the program's warnings quote their upper ends, 10% higher.) Another method may prefer another site, spin or path than r²SCAN's. DD-PBE0 is PBE0 with 1/ε∞ of exact exchange, here 0.18. A full shell with a wide gap was tested for a magnetic state only in r²SCAN. There is no spin–orbit coupling, and no thermal or zero-point term. A cell's highest filled and lowest empty Kohn–Sham levels are given where they lie at the guest, shifted for its images, which can put them outside the gap.", "cells": "The film is modelled by 6 periodic cells, with no surface, which were chosen from 10 for a low energy and a wide gap. First a learned NEP potential quenched them from the melt at a median rate of about 0.5 K/ps under 0.3 GPa, and the learned PET-MAD-S 1.6 annealed those. r²SCAN, in an earlier build of our DFT code, then aged each by keeping whichever of over 100 local disturbances lowered it, and r²SCAN+rVV10 relaxed it to zero stress. This record uses 3 of them. ", "check_against_measurements": "We found no measured energy of solution or charge level to check these against. In As₂Se₃, cells with Cu, Ag or Au are stablest at −1 at mid-gap, while tracers of all three drift as about +1 in the real glass. In HSE06, +1 lies under 0.1 eV higher (4% of the gap or less). The guest's Bader charge is nearly the same at both, so the glass holds the two further electrons. Ten ions' bonds in silica, two silicate glasses and As₂Se₃ were a mean of 3.7% from those in X-ray absorption, and mostly too long, which missed our mark of 3%. The measured ions have compensating charges nearby, which these lack, and six are in a glass of another composition.", "known_errors": "Cells scatter by a median 0.14 eV, and in 10 trials another seed's first search moved the stablest energy by a mean of 0.15 eV (each about 6% of a typical one), and at worst by 0.65 eV. In cells four times as large, 9 energies at charge +1 moved by a mean of 0.02 eV (about 1%), 16 at +2 by 0.10 eV (2%), and 10 at higher charges by 0.25 eV (5%), and at worst by 0.53 eV. About a tenth of charged sites have a potential that is centred away from the guest, and can be further off. VASP's r²SCAN, at the same structures, differed from 21 energies of solution by a mean of 0.04 eV (1.5%). A search twice as hard found a site over 0.1 eV lower for 16 of 81 charges, and ended that much higher for 3. Real films have rarer and deeper sites, and other defects, than a few small cells do, and their density may differ.", "film_alone": {"atoms_in_a_cell": {"Ge": 34, "Se": 68}, "density_g_per_cm3": 4.15, "r²SCAN_permittivity_at_Γ_as_a_median_of_three_cells": {"static": 7.86, "optical": 5.7}, "flaws_summed_over_these_cells": {"Ge with 2 bonds": 5, "Ge with 3 bonds": 3, "Se with 3 bonds": 4, "Se with 1 bonds": 1}}, "definitions": "An energy of solution is that of moving one atom from its own crystal (diamond-type Ge, relaxed in each semilocal method on a dense mesh), or from the vacuum, to the lowest site found in a cell. Any electrons go to or from the middle of that method's gap. A real contact sets another Fermi level, and each eV higher adds the charge × 1 eV, so a negative energy needn't mean that the metal dissolves. A charge is the whole cell's, and needn't be the guest's oxidation state. Its images are corrected by Kumagai and Oba's scheme. Charges from 0 to +4 were tried. A learned potential relaxed over 100 starts in a cell, in its voids and its bonds, and at each charge r²SCAN relaxed the lowest few and some others. The guest replaces no atom, so a slow reaction with the film could end lower. A charge has values only if r²SCAN leaves no loose electron, hole or spin in the film in at least half of the cells, though the film's own bonds may take up or give a pair of electrons. A level under 0 or over the gap lies in a band. Two of the film's atoms count as bonded up to 0.33 Å over their covalent radii's sum, unless both are Si, Ge, B or P and they share two or more N, O or C neighbours. A bond is listed as broken or made only if their distance also changes by over 0.5 Å, and a metal's contacts with metals, Si or Ge aren't listed.", "stablest_charge_at_mid-gap": {"r²SCAN": "0", "r²SCAN+rVV10": "0", "PBEsol": "0", "HSE06": "0", "DD-PBE0": "0"}, "its_mean_energy_of_solution_eV": {"from_its_crystal": {"r²SCAN": -0.17, "r²SCAN+rVV10": -0.27, "PBEsol": -0.24}, "from_the_free_atom": {"r²SCAN": -4.05, "r²SCAN+rVV10": -4.33, "PBEsol": -4.39, "HSE06": -3.85, "DD-PBE0": -3.86}}, "references'_moments_μB": {"the_free_atom": 2.0}, "methods_agree_on": {"the_stablest_charge": true, "the_sign_from_its_crystal": true, "the_sign_from_the_free_atom": true}, "by_charge": {"0": {"mean_from_its_crystal_eV": {"r²SCAN": -0.17, "r²SCAN+rVV10": -0.27, "PBEsol": -0.24}, "mean_from_the_free_atom_eV": {"r²SCAN": -4.05, "r²SCAN+rVV10": -4.33, "PBEsol": -4.39, "HSE06": -3.85, "DD-PBE0": -3.86}, "r²SCAN_lowest_sites": {"cell 1": {"from_its_crystal_eV": -0.03, "film's_bonds_changed": {"broken": {"Se–Se": 1}}, "neighbours_Å": "Se 2.47, Se 2.47, Se 2.65", "guest's_Bader_charge_e": 0.72, "cell's_moment_μB": 0, "atoms_within_3.6_Å_of_the_guest_xyz": "Se -1.73 -0.26 -1.74; Se 0.45 2.43 -0.14; Se 1.89 -0.94 -1.60; Se 0.49 0.63 3.03; Ge -0.10 2.76 2.11; Se -0.52 -3.42 0.89"}, "cell 2": {"from_its_crystal_eV": 0.05, "film's_bonds_changed": {"broken": {"Se–Se": 1}}, "neighbours_Å": "Se 2.50, Se 2.59, Se 2.69", "guest's_Bader_charge_e": 0.73, "cell's_moment_μB": 0, "atoms_within_3.6_Å_of_the_guest_xyz": "Se 2.02 0.51 1.37; Se -1.45 -1.00 1.90; Se 0.90 -2.46 -0.62; Ge -0.21 -2.91 1.40; Se -0.80 -0.97 -3.07"}, "cell 3": {"from_its_crystal_eV": -0.54, "film's_bonds_changed": {"broken": {"Ge–Se": 2, "Se–Se": 1}, "made": {"Ge–Se": 2}}, "neighbours_Å": "Se 2.46, Se 2.52, Se 2.53", "guest's_Bader_charge_e": 0.7, "cell's_moment_μB": 0, "highest_filled_level": {"share_on_the_guest": 0.09}, "atoms_within_3.6_Å_of_the_guest_xyz": "Se 1.16 2.04 -0.75; Se 0.57 -1.84 -1.62; Se -2.29 0.33 -1.03; Ge -3.19 -1.55 -0.02; Se -1.68 -2.90 1.25"}}}, "+2": {"mean_from_its_crystal_eV": {"r²SCAN": 1.05, "r²SCAN+rVV10": 0.94, "PBEsol": 0.68}, "mean_from_the_free_atom_eV": {"r²SCAN": -2.82, "r²SCAN+rVV10": -3.12, "PBEsol": -3.47, "HSE06": -2.71, "DD-PBE0": -2.7}, "r²SCAN_lowest_sites": {"cell 1": {"from_its_crystal_eV": 1.21, "charge_correction_in_that_eV": 0.6, "film's_bonds_changed": {"broken": {"Ge–Se": 2}}, "neighbours_Å": "Se 2.38, Se 2.43, Ge 2.50, Ge 2.54", "guest's_Bader_charge_e": 0.57, "cell's_moment_μB": 0, "atoms_within_3.6_Å_of_the_guest_xyz": "Se -2.19 0.66 -0.68; Se -0.05 -0.41 2.40; Ge 1.30 2.13 0.06; Ge 0.26 -2.29 -1.06; Se 3.28 -0.93 0.12"}, "cell 2": {"from_its_crystal_eV": 1.45, "charge_correction_in_that_eV": 0.62, "film's_bonds_changed": {"broken": {"Ge–Se": 1}}, "neighbours_Å": "Se 2.34, Se 2.44, Se 2.48, Ge 2.51", "guest's_Bader_charge_e": 0.74, "cell's_moment_μB": 0, "atoms_within_3.6_Å_of_the_guest_xyz": "Se 1.89 -0.93 -1.00; Se -0.45 -0.91 2.22; Se 0.03 2.39 0.64; Ge -1.79 -0.14 -1.75; Ge -1.40 1.63 2.74"}, "cell 3": {"from_its_crystal_eV": 0.5, "charge_correction_in_that_eV": 0.64, "film's_bonds_changed": {"broken": {"Se–Se": 1}}, "neighbours_Å": "Se 2.35, Se 2.36, Se 2.36, Se 2.50", "guest's_Bader_charge_e": 1.02, "cell's_moment_μB": 0, "atoms_within_3.6_Å_of_the_guest_xyz": "Se 1.68 1.61 -0.35; Se -1.61 -0.25 -1.72; Se -1.11 0.02 2.09; Se 1.27 -2.08 -0.54; Ge -0.81 -2.48 -1.79; Ge -1.79 2.29 1.86; Ge 3.11 0.76 1.36"}}}, "+4": {"mean_from_its_crystal_eV": {"r²SCAN": 3.72, "r²SCAN+rVV10": 3.61, "PBEsol": 2.99}, "mean_from_the_free_atom_eV": {"r²SCAN": -0.16, "r²SCAN+rVV10": -0.45, "PBEsol": -1.16, "HSE06": -0.16, "DD-PBE0": -0.22}, "r²SCAN_lowest_sites": {"cell 1": {"from_its_crystal_eV": 3.65, "charge_correction_in_that_eV": 2.4, "film's_bonds_changed": {"broken": {"Ge–Se": 1}, "made": {"Ge–Se": 2}}, "neighbours_Å": "Se 2.58, Se 2.61, Se 2.63", "guest's_Bader_charge_e": 0.78, "cell's_moment_μB": 0, "atoms_within_3.6_Å_of_the_guest_xyz": "Se 0.73 2.01 1.43; Se -2.33 0.31 1.14; Se 1.10 -0.31 2.36; Ge -1.16 -0.13 3.23; Se 2.69 1.50 -1.66"}, "cell 2": {"from_its_crystal_eV": 3.72, "charge_correction_in_that_eV": 1.75, "film's_bonds_changed": {"broken": {"Se–Se": 1}, "made": {"Ge–Se": 1, "Se–Se": 1}}, "neighbours_Å": "Se 2.46, Se 2.67, Se 2.81", "guest's_Bader_charge_e": 0.76, "cell's_moment_μB": 0, "atoms_within_3.6_Å_of_the_guest_xyz": "Se 1.62 -1.05 1.52; Se -1.37 -2.20 0.63; Se -0.65 1.52 2.28; Se 1.12 -1.74 -2.40; Ge 3.42 -0.46 0.17; Se 2.86 0.81 -1.79; Ge -0.29 -3.27 -1.25"}, "cell 3": {"from_its_crystal_eV": 3.79, "charge_correction_in_that_eV": 2.09, "film's_bonds_changed": {"broken": {"Ge–Se": 1}, "made": {"Ge–Se": 1, "Se–Se": 1}}, "neighbours_Å": "Se 2.54, Se 2.57, Se 2.59", "guest's_Bader_charge_e": 0.78, "cell's_moment_μB": 0, "atoms_within_3.6_Å_of_the_guest_xyz": "Se -1.39 -2.09 0.41; Se -2.38 0.97 0.11; Se 0.05 0.29 -2.57; Ge -2.13 1.66 -2.35"}}}}, "charges_with_no_value": {"+1": "In r²SCAN much of the spin lies in the film, away from the guest, in most or all of the cells.", "+3": "In r²SCAN a hole lies in the film, or in a new bond between its anions, in most or all of the cells."}, "doubts": ["Some of these results are doubtful; see the notes after them."], "notes_on_the_results": {"doubts": ["No lower charge than the stablest was tried.", "At charge 0 in cell 1, the guest binds to or undoes a flaw of the cell's own (Ge with 2 bonds, Se with 3 bonds), which may hold some of the charge, and may be rarer in a real film.", "At charge 0 in cell 1, the film ends 0.15 eV lower in r²SCAN once the guest is taken out again, and that gain isn't counted.", "At charge 0 in cell 3, the guest binds to or undoes a flaw of the cell's own (Se with 1 bonds), which may hold some of the charge, and may be rarer in a real film.", "At charge +2 in cell 1, the guest binds to or undoes a flaw of the cell's own (Ge with 2 bonds, Ge with 3 bonds), which may hold some of the charge, and may be rarer in a real film.", "At charge +2 in cell 1, the film ends 0.15 eV lower in r²SCAN once the guest is taken out again, and that gain isn't counted.", "At charge +2 in cell 3, the guest binds to or undoes a flaw of the cell's own (Se with 1 bonds), which may hold some of the charge, and may be rarer in a real film.", "At charge +4 in cell 1, the guest binds to or undoes a flaw of the cell's own (Ge with 2 bonds, Se with 3 bonds), which may hold some of the charge, and may be rarer in a real film.", "At charge +4 in cell 2, the guest binds to or undoes a flaw of the cell's own (Ge with 3 bonds), which may hold some of the charge, and may be rarer in a real film.", "At charge +4 in cell 3, the guest binds to or undoes a flaw of the cell's own (Se with 1 bonds), which may hold some of the charge, and may be rarer in a real film."]}, "run_times": ["the guest's starting places, by geometry alone, 3 runs: 8 to 11 s each on 4 vCPUs (AMD EPYC 9755).", "relaxations with a learned potential, and not DFT, 30 runs (103 atoms): 4 to 30 s each on one shared H100.", "relaxations at each charge, in r²SCAN at the searches' cutoff, in our DFT code, 3 runs (103 atoms): 133 to 152 s each on one H100.", "single points in r²SCAN, then r²SCAN+rVV10, then PBEsol, with the search for lower states, in our DFT code, 12 runs (102 to 103 atoms): 239 to 717 s each on 8 vCPUs (AMD EPYC, AMD EPYC 9755).", "single points in HSE06, then DD-PBE0, with the search for lower states, in our DFT code, 3 runs (102 atoms): 45 to 49 s each on one H200.", "relaxations at each charge, in r²SCAN at the searches' cutoff, in our DFT code (103 atoms): 1,668 s on 4 vCPUs (AMD EPYC 9755).", "single points in HSE06, then DD-PBE0, with the search for lower states, in our DFT code, 9 runs (103 atoms): 49 to 77 s each on one H100.", "relaxations of the film with the guest taken out, in r²SCAN at the searches' cutoff, in our DFT code, 3 runs (102 atoms): 803 to 988 s each on 4 vCPUs (AMD EPYC 9755).", "single points in r²SCAN, with the search for lower states, in our DFT code, 2 runs (102 atoms): 425 to 551 s each on 8 vCPUs (AMD EPYC 9755).", "the free atom in r²SCAN, in our DFT code (1 atoms): 193 s on 8 vCPUs (AMD EPYC).", "the free atom in r²SCAN+rVV10, in our DFT code (1 atoms): 156 s on 8 vCPUs (AMD EPYC).", "the free atom in PBEsol, in our DFT code (1 atoms): 48 s on 8 vCPUs (AMD EPYC).", "the free atom in HSE06, in our DFT code (1 atoms): 116 s on 8 vCPUs (AMD EPYC).", "the free atom in DD-PBE0, in our DFT code (1 atoms): 116 s on 8 vCPUs (Intel Xeon).", "the guest's own crystal, relaxed in r²SCAN, in our DFT code (2 atoms): 9 s on 8 vCPUs (AMD EPYC).", "the guest's own crystal, relaxed in r²SCAN+rVV10, in our DFT code (2 atoms): 16 s on 8 vCPUs (AMD EPYC).", "the guest's own crystal, relaxed in PBEsol, in our DFT code (2 atoms): 8 s on 8 vCPUs (AMD EPYC)."]}